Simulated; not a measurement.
{"material": "amorphous La₂Si₂O₇ on 3C-SiC", "family": "amorphous insulators on silicon, germanium and other cubic channels", "design": {"channel": "3C-SiC", "host": "La", "guest": "Si", "share": 0.5, "nitrogen": 0}, "what": "one periodic stack of amorphous La₂Si₂O₇ and 3C-SiC(001), with two interfaces", "formula": "La14C60O69Si84", "method": "A stack is periodic, with two abrupt interfaces on 3C-SiC(001), and has no native oxide, interlayer, hydrogen or fixed charge. Both of the channel's faces end in Si. The insulator has just enough extra anions to take the electrons of the faces' cut bonds. The insulator was melted and quenched between the faces by the learned potential PET-MAD, with every mass set to 25 u, under restraints that keep the channel whole, its back bonds free of anions, the anions apart and the film unpolarised. Then r²SCAN relaxed it for up to about eight steps at one k-point, with the channel's inner planes held, and lined up the two sides by the potentials at their atoms. The insulator's edges are medians over 6 cells of the glass alone, which PET-MAD quenched and r²SCAN relaxed. They are from PBE0 with 1/ε∞ of exact exchange, in one snapshot of PET-MAD's zero-point and 300 K vibrations. The channel's edges are HSE06's at r²SCAN's lattice, with the valence edge raised as spin–orbit coupling raises r²SCAN's. The code is our DFT code, but for the channel's lattice and spin–orbit shift and the glass's ε∞, which are VASP's.", "check_against_measurements": {"summary": "This method failed its check, against internal photoemission from one group on 12 channels and photoemission from seven groups on silicon. Between channels, a change in the insulator's conduction edge over the channel's valence edge was 0.68 eV off (root mean square), where 0.5 was allowed and predicting no change gives 0.70. A change of insulator was 0.69 eV off for electrons, against 0.64, and 0.87 for holes, against 0.92. Without silica, both were about twice as far off as predicting no change. Against internal photoemission, the conduction edges of insulators other than silica lay 0.5 eV too low on silicon, on average, and 0.5 eV too high on germanium. Barriers for holes were 0.7 eV too high on average, and Al₂O₃'s and HfO₂'s on silicon 0.9 to 2.3 eV too high. Nine of the alloy channels weren't compared, SiGe among them. The channel's gap, which the barrier for electrons subtracts, is unchecked, as are the density, the permittivity and the bonds.", "properties": {}}, "caveats": ["The potential feels no long-range field, and it sets where the ions near the interface end up, and so the interface's dipole. Melting eight pairs again in r²SCAN moved their mean barriers by up to 0.7 eV, and the standard errors leave that out.", "A stack has a gap if r²SCAN gives it over 0.3 eV at its one k-point. The others are averaged in, and the mean is unsound if they are the majority.", "By our own rule, a cell is partly crystallised if its cations' strongest Bragg peak is over half a perfect crystal's. Glassy ones have 0.15 to 0.4 of it, and some lie between.", "The hybrid's gaps of these glasses can miss those of real films by about 2 eV either way. Silica's is 9.9 eV against a measured 8.9 (Afanas'ev and Stesmans, 2000)."], "against_photoemission": "This very pair wasn't compared. In the check's SiO₂ on 3C-SiC, the insulator's conduction edge over the channel's valence edge is within 0.1 eV of one group's measured value, and the barrier for holes is 1.09 eV above what follows from that group's gap of the insulator. This design may miss by another amount.", "this_stack": {"electron_barrier_ev": 3.731, "hole_barrier_ev": 0.801, "r2scan_gap_at_one_k_point_ev": 2.025}, "mean_of_all_stacks": {"electron_barrier_ev": 3.373, "hole_barrier_ev": 1.16, "percent_with_a_gap": 100.0}, "partly_crystallised": false, "strongest_bragg_peak_of_the_cations": 0.246, "mean_atom_of_the_channel_faces": {"bonds_to_insulator_anions": 2.0, "bonds_to_insulator_cations": 0.0, "bonds_along_the_face": 0.0, "share_with_under_four_bonds": 0.0}, "largest_force_left_ev_angstrom": 0.063, "quench_ps": 13.8, "structure_from_learned_potential": {"lattice_angstrom": [[8.708, 4.354, 0.0], [-4.354, 8.708, 0.0], [0.0, 0.0, 29.344]], "sites_fractional": [["Si", 0.9642, 0.9945, 0.4497], ["Si", 0.331, 0.1047, 0.4473], ["Si", 0.1837, 0.3953, 0.4411], ["Si", 0.4755, 0.481, 0.4522], ["Si", 0.4004, 0.7987, 0.4433], ["Si", 0.6842, 0.8931, 0.4407], ["Si", 0.6154, 0.2031, 0.4413], ["Si", 0.899, 0.3021, 0.4434], ["Si", 0.8251, 0.6153, 0.445], ["Si", 0.1092, 0.7038, 0.4406], ["C", 0.2499, 0.2436, 0.4096], ["C", 0.3519, 0.9513, 0.4086], ["C", 0.4523, 0.642, 0.4118], ["C", 0.5507, 0.3544, 0.4094], ["C", 0.6506, 0.0492, 0.4057], ["C", 0.7529, 0.7501, 0.4059], ["C", 0.8511, 0.4551, 0.409], ["C", 0.947, 0.1466, 0.4097], ["C", 0.0485, 0.8584, 0.4104], ["C", 0.148, 0.5502, 0.4055], ["Si", 0.0996, 0.1949, 0.3717], ["Si", 0.1996, 0.9048, 0.3716], ["Si", 0.3022, 0.5982, 0.3707], ["Si", 0.4004, 0.3, 0.371], ["Si", 0.4999, 0.0003, 0.3696], ["Si", 0.6008, 0.6952, 0.3715], ["Si", 0.6996, 0.4049, 0.3716], ["Si", 0.8004, 0.099, 0.3698], ["Si", 0.9006, 0.8024, 0.37], ["Si", 0.9984, 0.5005, 0.3695], ["C", 0.15, 0.05, 0.3338], ["C", 0.45, 0.15, 0.3338], ["C", 0.35, 0.45, 0.3338], ["C", 0.65, 0.55, 0.3338], ["C", 0.55, 0.85, 0.3338], ["C", 0.85, 0.95, 0.3338], ["C", 0.75, 0.25, 0.3338], ["C", 0.05, 0.35, 0.3338], ["C", 0.95, 0.65, 0.3338], ["C", 0.25, 0.75, 0.3338], ["Si", 0.0, 0.0, 0.2968], ["Si", 0.3, 0.1, 0.2968], ["Si", 0.2, 0.4, 0.2968], ["Si", 0.5, 0.5, 0.2968], ["Si", 0.4, 0.8, 0.2968], ["Si", 0.7, 0.9, 0.2968], ["Si", 0.6, 0.2, 0.2968], ["Si", 0.9, 0.3, 0.2968], ["Si", 0.8, 0.6, 0.2968], ["Si", 0.1, 0.7, 0.2968], ["C", 0.25, 0.25, 0.2597], ["C", 0.35, 0.95, 0.2597], ["C", 0.45, 0.65, 0.2597], ["C", 0.55, 0.35, 0.2597], ["C", 0.65, 0.05, 0.2597], ["C", 0.75, 0.75, 0.2597], ["C", 0.85, 0.45, 0.2597], ["C", 0.95, 0.15, 0.2597], ["C", 0.05, 0.85, 0.2597], ["C", 0.15, 0.55, 0.2597], ["Si", 0.1, 0.2, 0.2226], ["Si", 0.2, 0.9, 0.2226], ["Si", 0.3, 0.6, 0.2226], ["Si", 0.4, 0.3, 0.2226], ["Si", 0.5, 1.0, 0.2226], ["Si", 0.6, 0.7, 0.2226], ["Si", 0.7, 0.4, 0.2226], ["Si", 0.8, 0.1, 0.2226], ["Si", 0.9, 0.8, 0.2226], ["Si", 1.0, 0.5, 0.2226], ["C", 0.15, 0.05, 0.1855], ["C", 0.45, 0.15, 0.1855], ["C", 0.35, 0.45, 0.1855], ["C", 0.65, 0.55, 0.1855], ["C", 0.55, 0.85, 0.1855], ["C", 0.85, 0.95, 0.1855], ["C", 0.75, 0.25, 0.1855], ["C", 0.05, 0.35, 0.1855], ["C", 0.95, 0.65, 0.1855], ["C", 0.25, 0.75, 0.1855], ["Si", 0.0, 0.0, 0.1484], ["Si", 0.3, 0.1, 0.1484], ["Si", 0.2, 0.4, 0.1484], ["Si", 0.5, 0.5, 0.1484], ["Si", 0.4, 0.8, 0.1484], ["Si", 0.7, 0.9, 0.1484], ["Si", 0.6, 0.2, 0.1484], ["Si", 0.9, 0.3, 0.1484], ["Si", 0.8, 0.6, 0.1484], ["Si", 0.1, 0.7, 0.1484], ["C", 0.25, 0.25, 0.1113], ["C", 0.35, 0.95, 0.1113], ["C", 0.45, 0.65, 0.1113], ["C", 0.55, 0.35, 0.1113], ["C", 0.65, 0.05, 0.1113], ["C", 0.75, 0.75, 0.1113], ["C", 0.85, 0.45, 0.1113], ["C", 0.95, 0.15, 0.1113], ["C", 0.05, 0.85, 0.1113], ["C", 0.15, 0.55, 0.1113], ["Si", 0.0994, 0.2032, 0.0738], ["Si", 0.1992, 0.8995, 0.077], ["Si", 0.2967, 0.5986, 0.0724], ["Si", 0.4021, 0.3031, 0.0723], ["Si", 0.5007, 0.0012, 0.0769], ["Si", 0.5981, 0.6998, 0.0755], ["Si", 0.6993, 0.4017, 0.072], ["Si", 0.8007, 0.1021, 0.076], ["Si", 0.8996, 0.7982, 0.0761], ["Si", 0.999, 0.4988, 0.0707], ["C", 0.153, 0.0486, 0.0409], ["C", 0.4564, 0.1471, 0.0382], ["C", 0.348, 0.4506, 0.0293], ["C", 0.6432, 0.5565, 0.0348], ["C", 0.5474, 0.8528, 0.0409], ["C", 0.8513, 0.9506, 0.0415], ["C", 0.7542, 0.2465, 0.0352], ["C", 0.0488, 0.3478, 0.0286], ["C", 0.9438, 0.6532, 0.0354], ["C", 0.2426, 0.7544, 0.0384], ["Si", 0.0034, 0.9966, 0.007], ["Si", 0.3052, 0.0875, 0.0061], ["Si", 0.2086, 0.3701, 0.9896], ["Si", 0.4899, 0.5379, 0.9938], ["Si", 0.3929, 0.8153, 0.0055], ["Si", 0.7002, 0.9007, 0.0079], ["Si", 0.6104, 0.175, 0.0011], ["Si", 0.9003, 0.268, 0.9923], ["Si", 0.7862, 0.6247, 0.9984], ["Si", 0.0891, 0.7231, 0.0007], ["La", 0.4307, 0.6646, 0.7198], ["O", 0.3147, 0.4495, 0.4702], ["O", 0.1395, 0.6891, 0.6321], ["O", 0.0735, 0.484, 0.6909], ["O", 0.9116, 0.3017, 0.6397], ["O", 0.5281, 0.2191, 0.5523], ["O", 0.1686, 0.873, 0.5555], ["O", 0.2666, 0.0607, 0.4954], ["O", 0.5366, 0.4939, 0.9428], ["O", 0.0337, 0.5517, 0.8737], ["Si", 0.1587, 0.5621, 0.9095], ["Si", 0.6865, 0.4011, 0.9344], ["Si", 0.9299, 0.4355, 0.6061], ["O", 0.4282, 0.208, 0.6356], ["O", 0.863, 0.8922, 0.8038], ["O", 0.0849, 0.4538, 0.5892], ["O", 0.6217, 0.7609, 0.8684], ["O", 0.4332, 0.6861, 0.9753], ["O", 0.4427, 0.7112, 0.5667], ["La", 0.2185, 0.6321, 0.5557], ["O", 0.2629, 0.062, 0.8614], ["Si", 0.5174, 0.1251, 0.5987], ["O", 0.6737, 0.3999, 0.8794], ["O", 0.837, 0.3026, 0.9416], ["O", 0.5865, 0.2732, 0.9587], ["La", 0.2428, 0.3555, 0.6412], ["La", 0.8679, 0.1357, 0.5781], ["O", 0.7186, 0.6157, 0.4848], ["La", 0.1549, 0.9378, 0.6384], ["O", 0.9657, 0.1225, 0.9742], ["Si", 0.5231, 0.9906, 0.761], ["Si", 0.155, 0.0237, 0.534], ["O", 0.7569, 0.2483, 0.4706], ["O", 0.816, 0.938, 0.4713], ["O", 0.4436, 0.1135, 0.7321], ["O", 0.5543, 0.5299, 0.7769], ["O", 0.5832, 0.0894, 0.8804], ["O", 0.1289, 0.1251, 0.5766], ["O", 0.6545, 0.053, 0.7872], ["La", 0.8994, 0.3663, 0.8507], ["O", 0.0753, 0.3988, 0.7925], ["O", 0.3806, 0.8167, 0.6509], ["Si", 0.4874, 0.3816, 0.5531], ["O", 0.1892, 0.1417, 0.6888], ["La", 0.6981, 0.6257, 0.5607], ["Si", 0.2423, 0.4207, 0.7884], ["O", 0.2526, 0.7474, 0.4701], ["O", 0.8229, 0.544, 0.7947], ["O", 0.11, 0.6273, 0.9583], ["O", 0.5805, 0.4513, 0.5928], ["O", 0.2904, 0.6304, 0.889], ["O", 0.0438, 0.3491, 0.4701], ["O", 0.5431, 0.8503, 0.4697], ["O", 0.3313, 0.4152, 0.5647], ["Si", 0.8229, 0.0354, 0.78], ["O", 0.4534, 0.9785, 0.5849], ["O", 0.2772, 0.3245, 0.7424], ["O", 0.7897, 0.5289, 0.9547], ["O", 0.7466, 0.7751, 0.975], ["O", 0.2683, 0.2157, 0.9735], ["O", 0.0172, 0.0391, 0.5008], ["O", 0.693, 0.6169, 0.71], ["Si", 0.0271, 0.6252, 0.6671], ["O", 0.3507, 0.9529, 0.9762], ["O", 0.6691, 0.1203, 0.6215], ["O", 0.7465, 0.3668, 0.734], ["O", 0.4227, 0.4795, 0.6735], ["La", 0.0263, 0.686, 0.7925], ["O", 0.1619, 0.8448, 0.8165], ["Si", 0.256, 0.9764, 0.8156], ["La", 0.7751, 0.855, 0.6805], ["O", 0.8903, 0.1715, 0.8034], ["O", 0.1927, 0.4103, 0.9352], ["La", 0.9702, 0.275, 0.7283], ["La", 0.7355, 0.9348, 0.8804], ["O", 0.4775, 0.1587, 0.468], ["O", 0.9894, 0.7443, 0.7035], ["O", 0.537, 0.4547, 0.5044], ["La", 0.4079, 0.2153, 0.8894], ["O", 0.4097, 0.9272, 0.7958], ["O", 0.2013, 0.08, 0.7739], ["O", 0.9766, 0.6564, 0.4714], ["O", 0.6587, 0.0304, 0.976], ["La", 0.4944, 0.5849, 0.8556], ["Si", 0.2836, 0.1595, 0.7342], ["Si", 0.4769, 0.8235, 0.6064], ["O", 0.044, 0.8668, 0.9758], ["La", 0.6145, 0.354, 0.6666], ["O", 0.9257, 0.9622, 0.6248], ["Si", 0.7073, 0.52, 0.7556], ["O", 0.8333, 0.4132, 0.5629], ["O", 0.2633, 0.5817, 0.7753], ["O", 0.334, 0.3719, 0.8309], ["O", 0.8892, 0.583, 0.6331], ["O", 0.8584, 0.0485, 0.7258], ["O", 0.5714, 0.8746, 0.726], ["O", 0.6399, 0.8008, 0.6162]]}, "structure_after_r2scan": {"lattice_angstrom": [[8.708, 4.354, 0.0], [-4.354, 8.708, 0.0], [0.0, 0.0, 29.344]], "sites_fractional": [["Si", 0.9654, 0.9924, 0.4495], ["Si", 0.3309, 0.1024, 0.4474], ["Si", 0.1869, 0.3953, 0.4415], ["Si", 0.4818, 0.4786, 0.4537], ["Si", 0.4, 0.7975, 0.4432], ["Si", 0.6843, 0.8932, 0.4407], ["Si", 0.6157, 0.2025, 0.4412], ["Si", 0.9002, 0.3017, 0.4433], ["Si", 0.8207, 0.6129, 0.4446], ["Si", 0.1068, 0.7026, 0.4408], ["C", 0.2511, 0.2433, 0.4098], ["C", 0.3517, 0.9502, 0.4083], ["C", 0.4532, 0.6405, 0.412], ["C", 0.5521, 0.354, 0.4093], ["C", 0.6507, 0.0487, 0.4056], ["C", 0.7526, 0.75, 0.4057], ["C", 0.8518, 0.4541, 0.4086], ["C", 0.9481, 0.1458, 0.4097], ["C", 0.0479, 0.8569, 0.41], ["C", 0.1483, 0.5493, 0.4058], ["Si", 0.1002, 0.1951, 0.3721], ["Si", 0.1994, 0.9041, 0.3718], ["Si", 0.3027, 0.5977, 0.3714], ["Si", 0.4012, 0.3, 0.3716], ["Si", 0.4998, 0.0002, 0.3699], ["Si", 0.6005, 0.6951, 0.3719], ["Si", 0.7, 0.4045, 0.3717], ["Si", 0.8007, 0.0987, 0.3701], ["Si", 0.9002, 0.8022, 0.3702], ["Si", 0.999, 0.5004, 0.3698], ["C", 0.15, 0.05, 0.3338], ["C", 0.45, 0.15, 0.3338], ["C", 0.35, 0.45, 0.3338], ["C", 0.65, 0.55, 0.3338], ["C", 0.55, 0.85, 0.3338], ["C", 0.85, 0.95, 0.3338], ["C", 0.75, 0.25, 0.3338], ["C", 0.05, 0.35, 0.3338], ["C", 0.95, 0.65, 0.3338], ["C", 0.25, 0.75, 0.3338], ["Si", 0.0, 0.0, 0.2968], ["Si", 0.3, 0.1, 0.2968], ["Si", 0.2, 0.4, 0.2968], ["Si", 0.5, 0.5, 0.2968], ["Si", 0.4, 0.8, 0.2968], ["Si", 0.7, 0.9, 0.2968], ["Si", 0.6, 0.2, 0.2968], ["Si", 0.9, 0.3, 0.2968], ["Si", 0.8, 0.6, 0.2968], ["Si", 0.1, 0.7, 0.2968], ["C", 0.25, 0.25, 0.2597], ["C", 0.35, 0.95, 0.2597], ["C", 0.45, 0.65, 0.2597], ["C", 0.55, 0.35, 0.2597], ["C", 0.65, 0.05, 0.2597], ["C", 0.75, 0.75, 0.2597], ["C", 0.85, 0.45, 0.2597], ["C", 0.95, 0.15, 0.2597], ["C", 0.05, 0.85, 0.2597], ["C", 0.15, 0.55, 0.2597], ["Si", 0.1, 0.2, 0.2226], ["Si", 0.2, 0.9, 0.2226], ["Si", 0.3, 0.6, 0.2226], ["Si", 0.4, 0.3, 0.2226], ["Si", 0.5, 1.0, 0.2226], ["Si", 0.6, 0.7, 0.2226], ["Si", 0.7, 0.4, 0.2226], ["Si", 0.8, 0.1, 0.2226], ["Si", 0.9, 0.8, 0.2226], ["Si", 1.0, 0.5, 0.2226], ["C", 0.15, 0.05, 0.1855], ["C", 0.45, 0.15, 0.1855], ["C", 0.35, 0.45, 0.1855], ["C", 0.65, 0.55, 0.1855], ["C", 0.55, 0.85, 0.1855], ["C", 0.85, 0.95, 0.1855], ["C", 0.75, 0.25, 0.1855], ["C", 0.05, 0.35, 0.1855], ["C", 0.95, 0.65, 0.1855], ["C", 0.25, 0.75, 0.1855], ["Si", 0.0, 0.0, 0.1484], ["Si", 0.3, 0.1, 0.1484], ["Si", 0.2, 0.4, 0.1484], ["Si", 0.5, 0.5, 0.1484], ["Si", 0.4, 0.8, 0.1484], ["Si", 0.7, 0.9, 0.1484], ["Si", 0.6, 0.2, 0.1484], ["Si", 0.9, 0.3, 0.1484], ["Si", 0.8, 0.6, 0.1484], ["Si", 0.1, 0.7, 0.1484], ["C", 0.25, 0.25, 0.1113], ["C", 0.35, 0.95, 0.1113], ["C", 0.45, 0.65, 0.1113], ["C", 0.55, 0.35, 0.1113], ["C", 0.65, 0.05, 0.1113], ["C", 0.75, 0.75, 0.1113], ["C", 0.85, 0.45, 0.1113], ["C", 0.95, 0.15, 0.1113], ["C", 0.05, 0.85, 0.1113], ["C", 0.15, 0.55, 0.1113], ["Si", 0.0994, 0.203, 0.0732], ["Si", 0.1991, 0.8993, 0.0768], ["Si", 0.2973, 0.5984, 0.0721], ["Si", 0.4021, 0.3026, 0.072], ["Si", 0.501, 0.0009, 0.0765], ["Si", 0.5981, 0.6999, 0.0753], ["Si", 0.6996, 0.4014, 0.0718], ["Si", 0.8008, 0.102, 0.0754], ["Si", 0.8997, 0.7985, 0.0758], ["Si", 0.9995, 0.4985, 0.0705], ["C", 0.1529, 0.0479, 0.0411], ["C", 0.4561, 0.1466, 0.0384], ["C", 0.349, 0.4498, 0.0295], ["C", 0.6441, 0.5563, 0.0357], ["C", 0.5479, 0.8526, 0.0409], ["C", 0.851, 0.9502, 0.0414], ["C", 0.7541, 0.2466, 0.0352], ["C", 0.0489, 0.3481, 0.0284], ["C", 0.9453, 0.6533, 0.0359], ["C", 0.2429, 0.7543, 0.0389], ["Si", 0.0035, 0.9957, 0.0068], ["Si", 0.3048, 0.0869, 0.0061], ["Si", 0.2092, 0.3709, 0.9898], ["Si", 0.4924, 0.5366, 0.9943], ["Si", 0.3933, 0.8143, 0.0057], ["Si", 0.7003, 0.8998, 0.0071], ["Si", 0.6097, 0.1756, 0.0009], ["Si", 0.9, 0.2684, 0.9917], ["Si", 0.7881, 0.6231, 0.9994], ["Si", 0.0908, 0.7217, 0.0009], ["La", 0.4475, 0.6535, 0.7176], ["O", 0.3172, 0.4512, 0.4709], ["O", 0.1504, 0.6721, 0.6286], ["O", 0.0781, 0.4754, 0.689], ["O", 0.8988, 0.2935, 0.6388], ["O", 0.5372, 0.1946, 0.5516], ["O", 0.1747, 0.8564, 0.5534], ["O", 0.2711, 0.0536, 0.4955], ["O", 0.5443, 0.4978, 0.9434], ["O", 0.038, 0.5518, 0.8749], ["Si", 0.1643, 0.5616, 0.9098], ["Si", 0.6892, 0.4001, 0.9344], ["Si", 0.9353, 0.4228, 0.6048], ["O", 0.4309, 0.1786, 0.6344], ["O", 0.8741, 0.8905, 0.7979], ["O", 0.0939, 0.4299, 0.5906], ["O", 0.6304, 0.7645, 0.8709], ["O", 0.4328, 0.6837, 0.9764], ["O", 0.4472, 0.6855, 0.5667], ["La", 0.2246, 0.6087, 0.554], ["O", 0.2654, 0.0638, 0.8615], ["Si", 0.5227, 0.0989, 0.5976], ["O", 0.6773, 0.405, 0.8794], ["O", 0.8357, 0.2966, 0.9404], ["O", 0.5849, 0.275, 0.9588], ["La", 0.257, 0.3424, 0.6427], ["La", 0.8751, 0.1205, 0.5784], ["O", 0.7072, 0.6064, 0.4824], ["La", 0.1638, 0.9219, 0.6371], ["O", 0.9665, 0.1223, 0.9746], ["Si", 0.5279, 0.9873, 0.7624], ["Si", 0.1603, 0.009, 0.5335], ["O", 0.758, 0.2472, 0.4698], ["O", 0.8162, 0.9381, 0.4712], ["O", 0.4492, 0.1151, 0.735], ["O", 0.5642, 0.5282, 0.7768], ["O", 0.5798, 0.1001, 0.8802], ["O", 0.135, 0.108, 0.5768], ["O", 0.6609, 0.0488, 0.7885], ["La", 0.9016, 0.371, 0.8498], ["O", 0.0776, 0.4076, 0.792], ["O", 0.3872, 0.7996, 0.6498], ["Si", 0.4973, 0.3577, 0.5542], ["O", 0.1953, 0.1277, 0.6887], ["La", 0.7011, 0.6025, 0.5606], ["Si", 0.245, 0.422, 0.7866], ["O", 0.2517, 0.7456, 0.4692], ["O", 0.8294, 0.5486, 0.7963], ["O", 0.1154, 0.6241, 0.9593], ["O", 0.5953, 0.4198, 0.594], ["O", 0.2992, 0.6265, 0.8905], ["O", 0.0456, 0.3486, 0.4695], ["O", 0.5428, 0.8504, 0.4691], ["O", 0.342, 0.3937, 0.566], ["Si", 0.8286, 0.0368, 0.7777], ["O", 0.4601, 0.9535, 0.5815], ["O", 0.268, 0.3134, 0.7427], ["O", 0.7973, 0.5199, 0.9577], ["O", 0.7466, 0.7716, 0.9756], ["O", 0.2672, 0.2154, 0.974], ["O", 0.0222, 0.029, 0.5005], ["O", 0.7101, 0.6269, 0.7124], ["Si", 0.0347, 0.6159, 0.6639], ["O", 0.3505, 0.9518, 0.9767], ["O", 0.6733, 0.0893, 0.6212], ["O", 0.7585, 0.3705, 0.7341], ["O", 0.4431, 0.4531, 0.676], ["La", 0.0331, 0.6894, 0.7892], ["O", 0.1731, 0.834, 0.8213], ["Si", 0.2625, 0.9687, 0.8176], ["La", 0.78, 0.8519, 0.6796], ["O", 0.8973, 0.1695, 0.8028], ["O", 0.1971, 0.4091, 0.9351], ["La", 0.9812, 0.2744, 0.7282], ["La", 0.734, 0.9478, 0.8771], ["O", 0.477, 0.1586, 0.4671], ["O", 0.003, 0.7414, 0.6989], ["O", 0.5408, 0.4355, 0.5055], ["La", 0.4029, 0.2236, 0.8892], ["O", 0.4181, 0.9233, 0.7983], ["O", 0.2053, 0.0632, 0.7738], ["O", 0.9718, 0.6553, 0.4709], ["O", 0.6583, 0.0308, 0.9761], ["La", 0.5026, 0.5904, 0.855], ["Si", 0.2852, 0.1484, 0.735], ["Si", 0.4826, 0.8012, 0.6052], ["O", 0.0447, 0.8651, 0.9764], ["La", 0.6245, 0.3135, 0.6697], ["O", 0.9332, 0.9472, 0.6227], ["Si", 0.7183, 0.5224, 0.7559], ["O", 0.8483, 0.4061, 0.5589], ["O", 0.2711, 0.5794, 0.7701], ["O", 0.336, 0.3764, 0.8295], ["O", 0.8978, 0.5736, 0.63], ["O", 0.8525, 0.0575, 0.723], ["O", 0.5733, 0.8758, 0.7256], ["O", 0.6449, 0.7774, 0.6157]]}, "definitions": "The barrier for holes is the channel's valence edge less the insulator's, and that for electrons is the insulator's conduction edge less the channel's. By our own rule, the glass's valence edge passes over one filled level for every 20 anions, which in oxides usually puts it 0.2 to 0.7 eV under the highest, and with nitrogen can put it further. Its conduction edge passes over up to as many empty levels that are spread over fewer than ten atoms.", "run_times": ["r²SCAN and HSE06 on the channel's crystal in our DFT code (8 atoms): 9 s on 16 vCPUs (AMD EPYC).", "melt, quench and vibrations of the glass with PET-MAD, 6 runs (99 atoms): 2,179 to 2,580 s each on 4 vCPUs (AMD EPYC).", "r²SCAN relaxation of the glass in our DFT code, 6 runs (99 atoms): 121 to 336 s each on 16 vCPUs (AMD EPYC, Intel Xeon).", "levels of the glass in our DFT code, once with HSE06 and twice with dielectric-dependent PBE0, 6 runs (99 atoms): 197 to 767 s each on 16 vCPUs (AMD EPYC, Intel Xeon).", "melt and quench of the insulator on the channel with PET-MAD, 10 runs (227 atoms): 1,191 to 1,538 s each on 16 vCPUs (AMD EPYC, Intel Xeon).", "r²SCAN relaxation of the stack in our DFT code, 10 runs (227 atoms): 80 to 244 s each on 16 vCPUs (AMD EPYC, Intel Xeon)."]}